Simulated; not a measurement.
{"formula": "PbVWO6", "space_group": "C2", "property": "band gap", "method": {"name": "HSE06, without phonons or spin–orbit coupling, but for the values that name the coupling", "program": "dft", "known_error": "In our tests on seven magnetic oxides of Ti or V, HSE06's gap was 0.9 to 2.2 eV wider than the measured one."}, "notes": ["The least direct gap is taken within one spin.", "HSE06's band edges were sought on its k-mesh, at points where the ground state's bands lie at or near their edges, and where its own levels pointed to a narrower gap. So a place that symmetry doesn't fix is usually taken from those bands, and is only rough.", "HSE06 can hold up moments and open a false gap in a compound that is really a metal, as many with one d electron or a mixed valence are.", "That is with the moments along c, and is only an estimate, since a magnet's band edges may be other states in the two methods.", "Coordinates of k are in the reciprocal axes of the conventional cell.", "The remaining notes are on the crystal's structure and ground state.", "r²SCAN+U can choose the wrong magnetic order, or give one to a crystal that really has none.", "A U can give moments to a compound with one d electron that really has none, as it does the metal SrVO₃, and VO₂, whose ions really pair."], "caution": "The crystal's structure or ground state is in some doubt; see the notes after the results.", "structure": {"cell": {"a": 5.078, "b": 9.065, "c": 5.338, "beta": 91.36}, "sites": [["Pb", "2a", 0, 0, 0], ["V", "2b", 0, 0.3328, 0.5], ["W", "2b", 0, 0.658, 0.5], ["O", "4c", 0.1162, 0.4967, 0.2999], ["O", "4c", 0.1955, 0.1852, 0.2929], ["O", "4c", 0.1981, 0.7996, 0.3031]], "relaxed_in": "r²SCAN+U (U = 1 eV on V and 3 eV on W)", "starting_structure": "a calculated one from the Alexandria database"}, "values": {"band_gap_eV": 2.34, "gap_type": "indirect", "valence_top_at": "zone-boundary point k = (0, 0, 0.5)", "conduction_bottom_at": "near k = (0.27, 1, −0.08)", "least_direct_gap_eV": 2.52, "least_direct_gap_at": "zone-boundary point k = (0, 0, 0.5)", "band_gap_with_spin_orbit_eV": 2.31, "sizes_of_the_largest_moments_within_atomic_spheres_μB": {"V": 0.79}}, "ground_state": {"method": "r²SCAN+U", "program": "dft", "energy_above_hull_meV_per_atom": 43, "band_gap_eV": 1.17, "band_gap_with_spin_orbit_eV": 1.14, "magnetic_order": "ferromagnetic", "kind_of_order_is_decided_in_this_method": false}, "notes_on_the_results": {"notes": ["Both edges belong to the majority spin.", "The gap with spin–orbit coupling is HSE06's, less the 0.03 eV that the coupling takes from the gap in r²SCAN+U on this structure.", "The remaining notes are on the crystal's structure and ground state.", "The magnetic order is undecided, since the lowest states are too close to rank with confidence.", "The gap depends on the order: in r²SCAN+U and on the same k-points, another state, with opposed spins and no net moment, has a gap that is 0.18 eV wider."]}, "run_times": {"this_property": ["HSE06 single point with band energies (9 atoms, 4×4×4 k-mesh, bands at 2 k-points, spin-polarised): 46 s on 16 vCPUs (Intel Xeon)."]}}